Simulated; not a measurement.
{"formula": "Ni8BP2", "space_group": "C2/m", "property": "optical response and colour of a metal", "method": {"name": "r²SCAN", "program": "dft", "known_error": "In our tests on 21 metals, its reflectance near 633 nm missed the measured one by 4 percentage points in the median, but by 19 to 28 in copper, TiN and AuAl₂, and in an earlier test by 38 in VN."}, "notes": ["The spectrum is that of independent particles, without local fields or spin–orbit coupling. The free electrons' damping isn't calculated, but taken as 0.1 eV. The transitions between bands are smeared by 0.1 eV, and their lifetimes, which would smooth peaks and dips, are left out.", "A reflectance is a flat surface's at normal incidence, and the colour is that of its mirror reflection in daylight. They and ε are means over polarisations. The film is free-standing and has that mean ε, and the sunlight is AM1.5G. The sphere is far smaller than the wavelength, and a value for a range is a mean over photon energy.", "The lowest plasmon is taken as the first energy at which ε₁ rises through zero with an ε₂ under 2, or under 5 if that zero is sharp. The strongest peak of energy loss can lie far higher. Over 8 eV ε₁ often grazes zero, so the plasmon can be many eV wide, and another zero could have counted. Its energy hasn't been tested against measurement."], "values": {"unscreened_plasma_energy_of_free_electrons_eV": 3.93, "least_unscreened_plasma_energy_over_polarisations_eV": 3.17, "polarisation_of_plasmon_and_onset": "in the direction in which the crystal conducts best", "lowest_plasmon_eV": 19.16, "interband_onset_eV": null, "reflectance_percent": {"450 nm": 50, "550 nm": 51, "633 nm": 54, "650 nm": 54}, "permittivity_at_633_nm": {"ε1": -1.1, "ε2": 18}, "interband_ε2": {"0.5 eV": 37, "0.75 eV": 33, "1 eV": 37, "1.25 eV": 32, "1.5 eV": 28, "2 eV": 18, "3 eV": 11, "5 eV": 8.7}, "plasmonic_quality_−ε1/ε2_at_633_nm": 0.06, "colour_CIELAB": {"L*": 77, "a*": 2, "b*": 2, "C*": 2}, "sunlight_absorbed_by_an_opaque_piece_percent": 43, "daylight_through_a_10_nm_film_percent": 26, "width_of_hyperbolic_range_eV": 0.0, "absorption_of_a_small_sphere_in_water_um2_per_um3": {"400 to 700 nm": 17, "700 to 1350 nm": 5.0}, "mean_interband_ε2_from_800_to_2500_nm": 33}, "structure": {"cell": {"a": 12.804, "b": 3.629, "c": 5.053, "beta": 108.95}, "sites": [["Ni", "4i", 0.0915, 0, 0.4297], ["Ni", "4i", 0.1595, 0, 0.9632], ["Ni", "4i", 0.2956, 0, 0.6962], ["Ni", "4i", 0.4753, 0, 0.2057], ["B", "2a", 0, 0, 0], ["P", "4i", 0.3241, 0, 0.3033]], "relaxed_in": "r²SCAN", "starting_structure": "a calculated one from the Alexandria database"}, "ground_state": {"method": "r²SCAN", "program": "dft", "energy_above_hull_meV_per_atom": 63, "magnetic_order": "none"}, "notes_on_the_results": {"notes": ["The free electrons' plasma energy is 3.93 eV (4.7 along b, 3.7 perpendicular to the ab plane and 3.2 along a). The plasmon is given for light polarised in the direction in which the crystal conducts best. That polarisation's ε₁ first rises through zero at 3.09 eV, but with an ε₂ of 11 that is too damped to count as a plasmon. The lowest zero that is sharp, or has little loss, is the plasmon at 19.16 eV.", "For light polarised in the direction in which the crystal conducts best, the ε₂ of the transitions between bands is already over 1 at 0.3 eV, the lowest energy that is looked at, so no onset is given. A clear window, in which it stays under 1 just above the plasmon, is looked for only where the plasmon lies under 5 eV.", "At 633 nm, by axis, ε is −4.9 + 19i along c, −0.53 + 18i along b and 2.2 + 17i perpendicular to the bc plane. Depending on the polarisation, the reflectance runs from 49 to 58%, a contrast of 9 points.", "The absorption of a small sphere of it in water has no strong, clear peak between 0.5 and 5 eV, but rises to 52 μm² per μm³ by 5 eV. The sphere's plasmon needs ε₁ near −3.5 and a small ε₂.", "From 1.61 eV to 2.74 eV, ε₁ is negative for one polarisation and positive for another, and that is the widest of several such stretches. But to count as hyperbolic it has to be larger in size than ε₂ in both, and no such range is 0.05 eV wide. Within that stretch it comes nearest at 2.08 eV, where ε is −3.5 + 17i along c and 2.7 + 17i perpendicular to the bc plane."]}, "run_times": {"this_property": ["r²SCAN single point with independent-particle optics (11 atoms, 576 k-points, 158 bands, k·p interpolation between the k-points): 76 s on 16 vCPUs (AMD EPYC)."]}}